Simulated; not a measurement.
{"formula": "La2RhGa3", "space_group": "Cm", "property": "electric field gradients and quadrupole couplings", "method": {"name": "r²SCAN", "program": "dft", "known_error": "In our tests on 74 crystals, 83 quadrupole couplings of various elements lay typically 10% from the measured ones, and within 25% four times in five, though small ones can be far off."}, "notes": ["The gradients are for atoms at rest. Vzz is the tensor's principal value of largest size. A coupling is the size of eQVzz/h, for the isotope's tabulated quadrupole moment Q (Stone, IAEA, INDC(NDS)-0833, 2021). A site's number counts its element's sites in the structure's order."], "caution": "Some of these results are doubtful; see the notes after them.", "structure": {"cell": {"a": 11.373, "b": 4.215, "c": 7.331, "beta": 129.91}, "sites": [["La", "2a", 0, 0, 0], ["La", "2a", 0.1148, 0, 0.5959], ["Rh", "2a", 0.4074, 0, 0.6166], ["Ga", "2a", 0.3615, 0, 0.2099], ["Ga", "2a", 0.7016, 0, -0.0119], ["Ga", "2a", 0.7585, 0, 0.4078]], "relaxed_in": "r²SCAN", "starting_structure": "a calculated one from the Alexandria database"}, "values": {"sites": {"La1": {"Vzz_1e21_V_per_m2": 6.89, "asymmetry": 0.08, "isotope": "139La", "quadrupole_coupling_size_MHz": 34.3, "highest_NQR_line_MHz": 7.35}, "La2": {"Vzz_1e21_V_per_m2": 9.46, "asymmetry": 0.42, "isotope": "139La", "quadrupole_coupling_size_MHz": 47.1, "highest_NQR_line_MHz": 9.92}, "Rh": {"Vzz_1e21_V_per_m2": -4.44, "asymmetry": 0.2}, "Ga1": {"Vzz_1e21_V_per_m2": -4.66, "asymmetry": 0.87, "Vzz_axis": "at 56° to its shortest bond (to Ga)", "isotope": "69Ga", "quadrupole_coupling_size_MHz": 19.3, "highest_NQR_line_MHz": 10.8}, "Ga2": {"Vzz_1e21_V_per_m2": 1.74, "asymmetry": 0.8, "Vzz_axis": "at 67° to its shortest bond (to Ga)", "isotope": "69Ga", "quadrupole_coupling_size_MHz": 7.18, "highest_NQR_line_MHz": 3.96}, "Ga3": {"Vzz_1e21_V_per_m2": 6.77, "asymmetry": 0.22, "Vzz_axis": "at 79° to its shortest bond (to Rh)", "isotope": "69Ga", "quadrupole_coupling_size_MHz": 28.0, "highest_NQR_line_MHz": 14.1}}}, "ground_state": {"method": "r²SCAN", "program": "dft", "energy_above_hull_meV_per_atom": 83, "magnetic_order": "none"}, "notes_on_the_results": {"notes": ["By Löwdin's projections, Ga1's p orbital along the axis of Vzz holds 0.80 electrons, and the two across it 0.69 each on average; Ga2's p orbital along the axis of Vzz holds 0.77 electrons, and the two across it 0.79 each on average; Ga3's p orbital along the axis of Vzz holds 0.64 electrons, and the two across it 0.72 each on average. These counts move charge from anions to cations, so they compare only between sites with like neighbours, and to about 0.03 electron. In our tests an imbalance of under 0.2 electron followed the gradient poorly.", "At La1, La2 and Rh, a coarser mesh of k-points may change the gradient by up to a quarter, or by 0.04 × 10²¹ V/m² where it is small.", "Where the asymmetry is near 1, Vzz's sign and axis say little."]}, "run_times": {"this_property": ["r²SCAN single point with electric field gradients, 2 runs (6 atoms): 30 s (1,440 k-points) and 51 s (2,880 k-points) on 16 vCPUs (AMD EPYC).", "r²SCAN single point (6 atoms, 672 k-points): 75 s on 4 vCPUs (AMD EPYC).", "Together these used 27 vCPU-minutes."]}}